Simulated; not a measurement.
{"formula": "Na2UPu2S6", "space_group": "C2/m", "property": "band gap", "method": {"name": "HSE06, without phonons or spin–orbit coupling", "program": "dft", "known_error": "We have no test on such magnets, and in our tests on four magnetic dioxides of actinides HSE06 missed the measured gap by 0.3 eV on average."}, "notes": ["The least direct gap is taken within one spin.", "Spin–orbit coupling, which is left out, splits a partly filled f shell, and may change this gap markedly.", "Coordinates of k are in the reciprocal axes of the conventional cell.", "The remaining notes are on the crystal's structure and ground state.", "A partly filled 5f shell has several states in r²SCAN, and a calculation can end in one that is up to 0.1 eV per atom above the lowest, with another gap and another ranking of the magnetic orders.", "The ground state's moments on uranium and plutonium are the spins alone, without the orbital moments that spin–orbit coupling brings. The real moments on uranium and plutonium, and their order, may be quite different, or they may vanish.", "r²SCAN puts the filled 5f levels of uranium and plutonium too high and the empty ones too low, so the real gap may be much wider than r²SCAN's.", "r²SCAN+rVV10 can choose the wrong magnetic order, or give one to a crystal that really has none."], "caution": "Some of these results are doubtful; see the notes after them.", "values": {"band_gap_eV": 2.24, "gap_type": "indirect", "valence_top_at": "Γ", "conduction_bottom_at": "zone-boundary point k = (0, 1, 0.5)", "least_direct_gap_eV": 2.35, "least_direct_gap_at": "zone-boundary point k = (0, 1, 0.5)", "band_gap_with_spin_orbit_eV": null}, "structure": {"cell": {"a": 7.059, "b": 12.153, "c": 6.864, "beta": 109.84}, "sites": [["Na", "4g", 0, 0.1698, 0], ["U", "2c", 0, 0, 0.5], ["Pu", "4h", 0, 0.3364, 0.5], ["S", "4i", 0.2461, 0, 0.2706], ["S", "8j", 0.2355, 0.1644, 0.7251]], "relaxed_in": "r²SCAN+rVV10", "starting_structure": "a calculated one from the Alexandria database"}, "ground_state": {"method": "r²SCAN+rVV10", "program": "dft", "energy_above_hull_meV_per_atom": 63, "band_gap_eV": 0.27, "band_gap_with_spin_orbit_eV": 0.22, "magnetic_order": "ferromagnetic", "kind_of_order_is_decided_in_this_method": false}, "notes_on_the_results": {"notes": ["Both edges belong to the majority spin.", "HSE06's state is the lower of two that were found with the d or f orbitals filled differently, by 3 meV per atom.", "HSE06 with spin–orbit coupling isn't set up here for magnets. The change that the coupling makes in r²SCAN+rVV10 would leave a gap of 2.19 eV, but what it does to this partly filled shell there needn't hold in HSE06.", "The remaining notes are on the crystal's structure and ground state.", "The magnetic order is undecided, since the lowest states are too close to rank with confidence.", "The gap depends on the order: in r²SCAN+rVV10 and on the same k-points, another state, with opposed spins and no net moment, has a gap that is 0.50 eV wider."]}, "run_times": {"this_property": ["HSE06 single point with band energies, 2 runs (11 atoms, 3×3×3 k-mesh, bands at 8 k-points, spin-polarised): 15 to 23 min each on 16 vCPUs (Intel Xeon).", "PBEsol+U single point, 2 runs (11 atoms, 12 k-points, spin-polarised): 8 to 30 s each on 4 vCPUs (AMD EPYC).", "PBEsol+U search for the lowest filling of the orbitals (11 atoms, 12 k-points, spin-polarised, light settings): 1.8 min on 4 vCPUs (AMD EPYC).", "Together these used 10 vCPU-hours."]}}